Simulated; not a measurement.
{"formula": "K3TcO2(CN)4", "space_group": "P-1", "property": "orbital make-up of the electronic states", "method": {"name": "r²SCAN, with Löwdin's projections of the states", "program": "our DFT code", "known_error": "In our tests on 61 crystals, our DFT code and VASP agreed within 0.05 eV on a centre and 1 point on a share nine times in ten, but another choice of orbitals often changes a share by 10 to 60% of itself, and typically moves a centre by 0.1 eV, or by 0.3 for an early metal's d and 0.7 for a metal's p."}, "notes": ["Our DFT code projects the states on free atoms' orbitals, made orthogonal by Löwdin's method, and our own script averages over energy, so counts and shares are approximate.", "A shell's centre is the mean energy of the middle 80% of its filled states, over all its element's atoms, and its marks are the means around their 10% and 90% points. Its count includes its share of the bonds, so a formally empty shell has one too.", "What a shell has below the lowest energy that is counted, as in the 2s bands of N, O and F, is left out, so its count can be short.", "Energies are from the valence-band top, and states are counted down to −12 eV, or −17 for K 3p. A shell may have gaps between its marks, so its centre is a mean and needn't be a level. Weight in a distant band can pull a mark far out, and the centre too.", "The shares of the highest filled and the lowest empty state are means over any states that are degenerate with them. Those within 0.3 eV can differ, since a flatter band nearby can outweigh that state.", "The rest of the states lies in shells that aren't named, such as most elements' outer s, or in no orbital, as between the atoms. Most metals' empty p shells aren't projected on, so their neighbours' counts and shares take in part of that weight.", "The remaining notes are on the crystal's structure and ground state.", "The gap in r²SCAN is typically 20 to 30% too narrow, by our tests."], "structure": {"cell": {"a": 6.285, "b": 6.979, "c": 7.447, "alpha": 108.07, "beta": 109.95, "gamma": 104.39}, "sites": [["K", "1a", 0, 0, 0], ["K", "2i", 0.457, 0.6652, 0.3016], ["Tc", "1g", 0, 0.5, 0.5], ["C", "2i", 0.1003, 0.4012, 0.7493], ["C", "2i", 0.3267, 0.7939, 0.672], ["O", "2i", 0.1612, 0.366, 0.391], ["N", "2i", 0.1537, 0.3405, 0.8808], ["N", "2i", 0.4912, 0.0527, 0.2542]], "relaxed_in": "r²SCAN", "starting_structure": "a measured one from the Crystallography Open Database"}, "values": {"filled_shells": {"K 3p": {"electrons_per_atom": 6.0, "centre_eV": -11.74, "lower_mark_eV": -11.9, "upper_mark_eV": -11.5}, "Tc 4d": {"electrons_per_atom": 5.0, "centre_eV": -3.22, "lower_mark_eV": -6.2, "upper_mark_eV": 0.0}, "C 2p": {"electrons_per_atom": 2.5, "centre_eV": -3.06, "lower_mark_eV": -5.8, "upper_mark_eV": -1.9}, "O 2p": {"electrons_per_atom": 4.7, "centre_eV": -2.38, "lower_mark_eV": -4.5, "upper_mark_eV": -1.0}, "N 2p": {"electrons_per_atom": 3.7, "centre_eV": -2.7, "lower_mark_eV": -4.5, "upper_mark_eV": -1.7}}, "shares_within_0.3_eV_of_the_valence_band_top_percent": {"Tc 4d": 71, "N 2p": 28, "the rest": 1}, "shares_within_0.3_eV_of_the_conduction_band_bottom_percent": {"Tc 4d": 52, "O 2p": 42, "N 2p": 3, "C 2p": 1, "the rest": 3}, "shares_of_the_highest_filled_state_percent": {"Tc 4d": 70, "N 2p": 29, "the rest": 1}, "shares_of_the_lowest_empty_state_percent": {"Tc 4d": 51, "O 2p": 41, "N 2p": 2, "C 2p": 1, "the rest": 4}}, "ground_state": {"method": "r²SCAN", "program": "our DFT code", "energy_above_hull_meV_per_atom": 194, "magnetic_order": "none"}, "notes_on_the_results": {"notes": ["The highest energy at which K 3p holds most of the states is −11.43 eV, and the next band begins 4.60 eV above that."]}, "run_times": {"this_property": ["Our DFT code, r²SCAN single point with density of states (14 atoms, 80 k-points, 810-point k-mesh for the density of states): 40 s on 16 vCPUs (AMD EPYC)."]}}